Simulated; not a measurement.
{"title": "In dissolved in TiC", "series": ["Guests in TiC, between the sites", "Guests in TiC, on the C site", "Guests in TiC, on the Ti site", "In in conducting carbides, between the sites", "In in conducting carbides, on a metal's site", "In in conducting carbides, on a non-metal's site"], "method": "Plane-wave PAW DFT in our DFT code, in a neutral periodic cell of the ideal crystal, of fixed size, at 0 K, with no zero-point energy or spin–orbit coupling. The learned potential PET-OMat-S 1.0 proposed starting structures, and gives none of the values. r²SCAN relaxed them with quicker settings: a 2×2×2 k-mesh, a smearing of 0.2 eV, coarser grids, larger cores for a host's late metals, and plane waves that fade out around 390 eV. r²SCAN's energies are single points at those structures, on a 6×6×6 mesh (interpolated from a coarser one) with that cutoff at 390 eV and a search for lower electronic and magnetic states, and are extrapolated from a smearing of 0.1 eV to none. PBEsol, RPBE and optB86b-vdW gave single points on the coarse mesh, with spin only where r²SCAN has moments and with those structures stretched to each one's own lattice, and take r²SCAN's correction for the mesh.", "definitions": "A solution energy is that of putting one guest atom in the crystal, and is positive where that costs energy. The guest comes from body-centred tetragonal In. A removed host atom goes to a reservoir at either of two limits. Each is where the host meets that pure element (hexagonal close-packed Ti; diamond) or, if that comes first, where the other element's vacancies cost nothing. Each method has its own limits, which are named as in r²SCAN. These are outer bounds, which ignore antisites, the host's other compounds and any that the guest would form. A relaxation volume is by how much the defect would swell a free crystal, from the cell's pressure. The strain energy is roughly what that swelling would take off the solution energy, and hasn't been taken off. A route's highest saddle includes the making of any vacancy, and so is its activation energy in equilibrium, along its easiest direction. Routes and sites that aren't listed aren't compared, and may be lower.", "known_errors": "These solution energies haven't been checked against measurements. Interstitials' barriers in compounds haven't been checked against measurements. In compounds, activation energies were on average 51% off the measured ones, and 9 of 10 were too high. That misses our mark for the values. In tests, a final mesh 1.6 times as dense moved 9 solution energies by 0.03 eV on average (0.9% of their size, and 0.06 eV at most). Cells of twice the size moved 15 solution energies by 0.05 eV on average (1.4% of their size, and 0.19 eV at most). VASP in our DFT code's place moved 9 solution energies by 0.01 eV on average (0.3% of their size, and 0.03 eV at most).", "host": {"name": "TiC", "structure": "rock salt", "space_group": "Fm-3m (225)", "r²SCAN lattice constants, Å": [4.328, 4.328, 4.328], "r²SCAN bulk modulus, GPa": 263, "supercell": "128 sites, at least 12.24 Å from their images", "formation energy, eV per atom": {"r²SCAN": -1.04, "PBEsol": -0.93, "RPBE": -0.88, "optB86b-vdW": -0.97}, "r²SCAN mean Bader charges, e": {"Ti": 1.79, "C": -1.79}, "r²SCAN chemical potentials, in eV from the pure elements'": {"Ti-rich (where C vacancies cost nothing)": {"Ti": -1.29, "C": -0.8}, "C-rich": {"Ti": -2.09, "C": 0.0}}}, "sites": {"on the Ti site": {"solution energy, eV": {"against pure Ti": {"r²SCAN": 6.94, "PBEsol": 7.09, "RPBE": 6.88, "optB86b-vdW": 7.06}, "Ti-rich (where C vacancies cost nothing)": {"r²SCAN": 5.65, "PBEsol": 5.91, "RPBE": 5.61, "optB86b-vdW": 5.99}, "C-rich": {"r²SCAN": 4.85, "PBEsol": 5.24, "RPBE": 5.11, "optB86b-vdW": 5.12}}, "agreement": "r²SCAN, PBEsol, RPBE and optB86b-vdW put its value against pure Ti from 6.88 to 7.09 eV, a spread of 3% of r²SCAN's value.", "in r²SCAN": {"guest's nearest atoms' distances, Å": {"C": [2.28, 2.28, 2.28, 2.28, 2.28, 2.28]}, "guest's Bader charge, e": 1.43, "guest's Bader volume, Å³": 11.4, "guest's moment, μB": 0.0, "relaxation volume, Å³": 7.4, "those distances in the perfect crystal, Å": {"C": [2.16, 2.16, 2.16, 2.16, 2.16, 2.16]}, "guest's distance from the site, Å": 0.0, "largest move of a host atom, Å": 0.12, "strain energy of the fixed cell, eV": 0.03, "atoms around the guest (x y z from it, Å)": "C -2.28 0.00 0.00; C 0.00 -2.28 0.00; C 0.00 0.00 2.28; C 0.00 2.28 0.00; C 2.28 0.00 0.00; C 0.00 0.00 -2.28; Ti -2.17 -2.17 0.00; Ti 0.00 2.17 2.17; Ti -2.17 0.00 -2.17; Ti 2.17 0.00 2.17; Ti -2.17 0.00 2.17; Ti 2.17 2.17 0.00; Ti 0.00 -2.17 2.17; Ti 0.00 -2.17 -2.17; Ti -2.17 2.17 0.00; Ti 2.17 -2.17 0.00; Ti 0.00 2.17 -2.17; Ti 2.17 0.00 -2.17"}}, "on the C site": {"solution energy, eV": {"against pure C": {"r²SCAN": 6.34, "PBEsol": 5.98, "RPBE": 6.08, "optB86b-vdW": 6.09}, "Ti-rich (where C vacancies cost nothing)": {"r²SCAN": 5.54, "PBEsol": 5.31, "RPBE": 5.58, "optB86b-vdW": 5.23}, "C-rich": {"r²SCAN": 6.34, "PBEsol": 5.98, "RPBE": 6.08, "optB86b-vdW": 6.09}}, "agreement": "r²SCAN, PBEsol, RPBE and optB86b-vdW put its value against pure C from 5.98 to 6.34 eV, a spread of 6% of r²SCAN's value.", "in r²SCAN": {"guest's nearest atoms' distances, Å": {"Ti": [2.46, 2.46, 2.46, 2.46, 2.46, 2.46], "C": [3.06, 3.06, 3.06, 3.06, 3.06, 3.06, 3.06, 3.06, 3.06, 3.06, 3.07, 3.07]}, "guest's Bader charge, e": -0.02, "guest's Bader volume, Å³": 16.6, "guest's moment, μB": 0.0, "relaxation volume, Å³": 17.6, "those distances in the perfect crystal, Å": {"Ti": [2.16, 2.16, 2.16, 2.16, 2.16, 2.16]}, "guest's distance from the site, Å": 0.0, "largest move of a host atom, Å": 0.3, "strain energy of the fixed cell, eV": 0.19, "atoms around the guest (x y z from it, Å)": "Ti 2.46 0.00 0.00; Ti 0.00 0.00 -2.46; Ti -2.46 0.00 0.00; Ti 0.00 -2.46 0.00; Ti 0.00 2.46 0.00; Ti 0.00 0.00 2.46; C -2.16 0.00 -2.16; C -2.16 -2.16 0.00; C 0.00 -2.16 -2.16; C 2.16 2.16 0.00; C 2.16 0.00 2.16; C 0.00 2.16 2.16; C 0.00 2.17 -2.17; C 2.17 0.00 -2.17; C -2.17 2.17 0.00; C 2.17 -2.17 0.00; C -2.17 0.00 2.17; C 0.00 -2.17 2.17"}}, "added, as an interstitial": {"solution energy, eV": {"r²SCAN": 9.21, "PBEsol": 8.71, "RPBE": 8.77, "optB86b-vdW": 8.92}, "agreement": "r²SCAN, PBEsol, RPBE and optB86b-vdW put it from 8.71 to 9.21 eV, a spread of 5% of r²SCAN's value.", "in r²SCAN": {"form": "The guest is on a site of C, 0.12 Å from its centre. An atom of C (2.2 Å from the guest) lies off the sites, 1.48 Å from an atom of C.", "guest's nearest atoms' distances, Å": {"C": [2.2], "Ti": [2.42, 2.42, 2.44, 2.51, 2.51, 2.57]}, "guest's Bader charge, e": 0.11, "guest's Bader volume, Å³": 15.7, "guest's moment, μB": 0.0, "relaxation volume, Å³": 24.9, "atoms around the guest (x y z from it, Å)": "C 1.10 -1.11 1.55; Ti 0.06 2.41 0.03; Ti -2.42 -0.07 0.04; Ti 0.08 -0.09 -2.43; Ti 2.51 -0.14 -0.02; Ti 0.13 -2.51 -0.02; Ti -0.12 0.11 2.56; C -2.11 2.10 0.03; C 0.07 2.09 -2.14; C -2.10 -0.07 -2.14; C 2.10 -0.22 2.17; C 2.22 2.06 0.04; C 0.21 -2.11 2.17; C -2.07 -2.23 0.04; C 0.05 2.13 2.21; C -2.15 -0.06 2.21; C 2.24 -0.09 -2.14; C 0.08 -2.25 -2.14; C 2.34 -2.35 -0.02", "strain energy of the fixed cell, eV": 0.39}}}, "compared": {"Ti-rich (where C vacancies cost nothing)": {"lowest of these sites": {"r²SCAN": "C site", "PBEsol": "C site", "RPBE": "C site", "optB86b-vdW": "C site"}, "each route's highest saddle over the guest on its lowest site, or in a pair with a vacancy where that lies lower, eV": {"as an interstitial": {"r²SCAN": 8.21, "PBEsol": 8.41, "RPBE": 7.82, "optB86b-vdW": 8.43}, "by C vacancies": {"r²SCAN": 3.12, "PBEsol": 3.06, "RPBE": 2.85, "optB86b-vdW": 3.1}}, "such a pair's depth under the lowest site, with its vacancy paid for and with no clusters, eV": {"on C sites": {"r²SCAN": 0.11, "PBEsol": 0.12, "RPBE": 0.12, "optB86b-vdW": 0.12}}, "lowest of these routes": {"r²SCAN": "by C vacancies", "PBEsol": "by C vacancies", "RPBE": "by C vacancies", "optB86b-vdW": "by C vacancies"}}, "C-rich": {"lowest of these sites": {"r²SCAN": "Ti site", "PBEsol": "Ti site", "RPBE": "Ti site", "optB86b-vdW": "Ti site"}, "each route's highest saddle over the guest on its lowest site, eV": {"as an interstitial": {"r²SCAN": 8.79, "PBEsol": 8.36, "RPBE": 8.16, "optB86b-vdW": 8.42}, "by C vacancies": {"r²SCAN": 5.31, "PBEsol": 4.36, "RPBE": 4.2, "optB86b-vdW": 4.81}}, "lowest of these routes": {"r²SCAN": "by C vacancies", "PBEsol": "by C vacancies", "RPBE": "by C vacancies", "optB86b-vdW": "by C vacancies"}}}, "run_times": ["r²SCAN relaxation of the perfect supercell, in our DFT code (128 atoms): 61 s on 16 vCPUs (AMD EPYC).", "r²SCAN single points at the full cutoff, on the fine mesh with a search for lower electronic states, and on the coarse mesh, in our DFT code, 7 runs (128 to 129 atoms): 355 to 559 s each on 32 vCPUs (AMD EPYC, AMD EPYC 9755, Intel Xeon).", "single points in PBEsol, RPBE, optB86b-vdW, in our DFT code, 3 runs (128 atoms): 114 to 202 s each on 8 vCPUs (AMD EPYC, Intel Xeon).", "relaxations of a reference crystal or molecule in each functional, in our DFT code, 8 runs (2 to 8 atoms): 4 to 25 s each on 8 vCPUs (AMD EPYC).", "a search for single sites' forms with the learned potential PET-OMat-S 1.0, which only proposes structures, 2 runs (128 atoms): 49 to 76 s each on 4 vCPUs (Intel Xeon).", "r²SCAN relaxations of one site, in our DFT code, 2 runs (128 atoms): 84 to 151 s each on 8 vCPUs (AMD EPYC, Intel Xeon).", "a search for forms and paths with the learned potential PET-OMat-S 1.0, which only proposes structures (129 atoms): 1,093 s on 8 vCPUs (Intel Xeon).", "a stretch of the search for the lowest path, which is many r²SCAN relaxations and elastic bands, in our DFT code, 6 runs (129 atoms): 1,343 to 3,761 s each on 16 vCPUs (AMD EPYC, Intel Xeon).", "a search for forms and paths with the learned potential PET-MAD-S 1.6, which only proposes structures (129 atoms): 3,769 s on 8 vCPUs (Intel Xeon).", "single points in PBEsol, RPBE, optB86b-vdW, in our DFT code (129 atoms): 29 s on one H100."]}